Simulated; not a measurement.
{"step": "N–H → bare N + H on a nearby anion, in a cell of charge +1", "site": "a dangling bond on N, backed by two Si", "place": "1.9 Å into the amorphous SiO₂ from interface 2, Si(001) under nitrided SiO₂", "stack": "nitrided SiO₂ on Si(001)", "series": ["H that leaves one passivated site, to end on a nearby anion (at H146, a dangling bond on N, backed by two Si) in a stack of nitrided SiO₂ on Si(001), by the charge"], "model": "The clean cell has 262 atoms and is 12.2 × 12.2 Å in the plane. It repeats 18 Å of Si and 12 Å of amorphous SiO₂, with no vacuum. In the plane the Si has r²SCAN's lattice constant (a = 5.444 Å). The film is one small, fully bonded network of about 2.3 g/cm³, which stands in for the glass. It has six N atoms near interface 1 and three near interface 2, but its band edges and permittivity are taken as the pure oxide's. The channel's atoms with one, two and three bonds to O or N number 4, 4 and 2 at interface 1, and 4, 6 and 1 at interface 2. The cell is one of 48 networks that were annealed by switching bonds under a model of springs, with five H atoms on chosen sorts of site. The learned potential PET-MAD relaxed the lowest, and r²SCAN chose among eight for a low energy, a clean gap, a small field in the channel and a usual density. The cell was aged until 47 anneals and pushes with PET-MAD proposed nothing that r²SCAN put 0.01 eV lower. r²SCAN then relaxed its atoms and its period. A real interface has many local structures, and this is only one.", "method": "Plane-wave PAW DFT in our DFT code, with waves that fade out about a cutoff of 510 eV and end at 561, the one k-point (¼, ¼, ¼) and 0.01 eV of Gaussian smearing. A model of springs sketched routes for this step, with its possible partners and the sides from which they meet. PET-MAD and another learned potential followed those, and proposed 4 routes. The meta-GGA r²SCAN took a single point at each one's top, and relaxed the ends of each, with all atoms free in a fixed lattice. It ran a climbing-image nudged elastic band of five inner images on 1 of them. The values in the screened hybrid HSE06 and the double range-separated hybrid HISS are single points on r²SCAN's structures. A charge's periodic images are removed by this study's own solution of Komsa and Pasquarello's model for layered dielectrics. A band edge is the bulk's in the same functional, lined up by the potential in its layer. Every functional's start, top and end were solved with a search for lower electronic states. This is one step at one site of one model, and another mechanism can be lower. The energies have no vibrations, tunnelling or temperature.", "known_errors": "Against 10 measured activation energies of H₂'s reaction with dangling bonds and of the H's loss, with zero-point terms, HSE06 was 0.35 eV off on average (16% of their size). That missed our marks, but beat predicting no change between like cases. The others' mean misses were: HISS 0.36 eV (17%), r²SCAN 0.39 eV (18%). At the Si and Ge of a channel, its barriers counted from H₂ in the gas were on average 0.33 eV too low (21%), and its energies to free an H atom 0.48 eV too high (18%). Some of the measured barriers count from H₂ dissolved in the oxide, which could move that first error by 0.1 eV (6%) either way. Those are all in Si, SiGe, SiC or SiO₂, and no other material's, passivant's or step's energy was checked. In 162 cases drawn at random, a wider search from another seed found a top over 0.1 eV lower in r²SCAN for 11, by up to 1.05 eV (65% of its barrier). In 124 cases, VASP's r²SCAN barrier on the same structures differed by 0.01 eV on average (0.9%).", "notes": ["The hybrids' values are single points on r²SCAN's path.", "In HSE06, HISS and r²SCAN throughout the step a carrier stays in the stack's own bands, or on atoms further from the site, so the reacting atoms have another charge than the cell's, and the energies have no correction."], "conventions": "The reaction energy is the end's less the start's. Each is this route's own local minimum, with the reactants or the products side by side, and their lowest form can lie well under it. Atoms keep their numbers in the clean stack, but for added ones and the site's own H, which follow those, and z runs across the layers. Each near atom is given in one periodic image, so a bond may cross the cell's edge. An IAO charge is an atom's charge in our DFT code's intrinsic atomic orbitals. This thin cell's gap is wider than the bulk's, so it can hold a carrier on atoms that it would leave in a thick layer.", "bonds_in_r²SCAN": {"broken": ["N145–H263"], "formed": ["O193–H263"]}, "barrier_eV": {"HSE06": 3.17, "HISS": 3.38, "r²SCAN": 3.13}, "reverse_barrier_eV": {"HSE06": 0.65, "HISS": 0.69, "r²SCAN": 0.65}, "reaction_energy_eV": {"HSE06": 2.52, "HISS": 2.68, "r²SCAN": 2.48}, "agreement_of_the_functionals": {"spread_of_the_barrier": "0.25 eV, or 8% of HSE06's barrier", "all_give_the_reaction_energy_one_sign": true}, "paths": {"r²SCAN": {"distance_along_it_angstrom": [0.0, 0.65, 1.34, 2.06, 2.77, 3.35, 4.07], "uncorrected_energy_eV": [0.0, 0.09, 0.97, 3.13, 2.8, 2.67, 2.48], "lengths_angstrom": {"N145–H263": [1.01, 1.01, 1.03, 1.58, 2.27, 2.59, 2.95], "O193–H263": [2.96, 2.73, 1.96, 1.14, 0.99, 0.99, 1.0]}}}, "hydrogen's_vibrations_in_r²SCAN": {"moving_atoms_with_all_others_held": ["H263"], "harmonic_modes_per_cm": {"start": [397, 1127, 3433], "top": ["1082i", 905, 1970], "end": [736, 1270, 3015]}, "zero_point_energy_to_add_eV": {"barrier": {"H": -0.129, "D": -0.091}, "reverse_barrier": {"H": -0.133, "D": -0.094}, "reaction_energy": {"H": 0.004, "D": 0.003}}}, "rates": {"about": "Estimates as (kT/h) exp(−barrier/kT), with any zero-point term above, and with no entropy or tunnelling. They are for atoms that already lie as at that end, so the supply of a reactant isn't in them. A barrier under 0.15 eV has none, nor has a path with no top between its ends, or an end that is held or that lies over a dip. The isotope ratio is from the harmonic partition functions of the modes above. An error of 0.1 eV is a factor of 18 at 125 °C, and of 6 at 400 °C.", "forward at 125 °C": {"log10_per_second": {"HSE06": -25.6, "HISS": -28.2, "r²SCAN": -25.1}, "spread_in_decades": 3.1, "rate_over_that_with_D_for_every_moving_H": 3.5}, "forward at 400 °C": {"log10_per_second": {"HSE06": -9.6, "HISS": -11.2, "r²SCAN": -9.3}, "spread_in_decades": 1.9, "rate_over_that_with_D_for_every_moving_H": 2.3}, "reverse at 125 °C": {"log10_per_second": {"HSE06": 6.4, "HISS": 5.9, "r²SCAN": 6.4}, "spread_in_decades": 0.5, "rate_over_that_with_D_for_every_moving_H": 3.3}, "reverse at 400 °C": {"log10_per_second": {"HSE06": 9.3, "HISS": 9.0, "r²SCAN": 9.3}, "spread_in_decades": 0.3, "rate_over_that_with_D_for_every_moving_H": 2.1}}, "electrons_in_HSE06": {"gap of Si, eV": 1.13, "start": {"iao_charges": {"H263": 0.33, "N145": -1.07, "O193": -0.89}, "hirshfeld_spins": {"Si17": 0.02, "Si4": 0.02, "Si7": 0.01, "Si19": 0.01}}, "top": {"iao_charges": {"H263": 0.4, "N145": -1.21, "O193": -0.78}, "hirshfeld_spins": {"Si19": 0.01, "Si4": 0.01, "Si12": 0.01, "Si17": 0.01}}, "end": {"iao_charges": {"H263": 0.41, "N145": -1.21, "O193": -0.74}, "hirshfeld_spins": {"Si19": 0.02, "Si4": 0.01, "Si8": 0.01, "Si9": 0.01}}}, "ends_in_r²SCAN": {"start": [{"atom": "H263", "bonds_angstrom": {"N145": 1.013}}, {"atom": "N145", "bonds_angstrom": {"H263": 1.013, "Si167": 1.705, "Si170": 1.707}, "bond_angles_degrees": [114.5, 115.2, 129.7]}, {"atom": "O193", "bonds_angstrom": {"Si7": 1.62, "Si170": 1.621}, "bond_angles_degrees": [157.1]}], "end": [{"atom": "H263", "bonds_angstrom": {"O193": 1.0}}, {"atom": "N145", "bonds_angstrom": {"Si170": 1.607, "Si167": 1.64}, "bond_angles_degrees": [126.7]}, {"atom": "O193", "bonds_angstrom": {"H263": 1.0, "Si7": 1.751, "Si170": 1.8}, "bond_angles_degrees": [106.1, 108.6, 141.1]}]}, "near_atoms_in_r²SCAN_angstrom": {"start": {"H263": [0.15, 1.17, -1.08], "O193": [0.17, -1.49, 0.24], "N145": [1.11, 0.88, -0.94], "Si170": [1.32, -0.79, -0.67], "O242": [-1.78, 1.31, 0.23], "Si7": [-0.58, -1.94, 1.61], "Si4": [-1.16, 1.78, 1.66], "O217": [-2.26, -0.6, -1.53], "O188": [0.28, 2.46, 1.32], "O259": [1.24, -1.59, -2.08], "O237": [2.74, -1.01, 0.12], "Si154": [-2.91, 0.67, -0.74], "Si17": [-0.84, -0.09, 3.01], "Si167": [2.27, 2.09, -1.21], "O254": [-2.08, -2.46, 1.18], "Si9": [1.83, 2.92, 1.55], "O224": [2.42, 3.14, 0.05], "O256": [-0.93, 1.79, -3.54], "O257": [3.68, 1.32, -1.3], "Si177": [-2.77, -1.69, -2.64], "O231": [0.8, -0.09, -4.21], "O261": [1.94, 2.97, -2.53], "O209": [-1.77, -2.95, -2.9]}, "top, those over 0.1 Å from the start": {"H263": [0.0, 0.0, 0.0], "O193": [0.08, -1.11, 0.24], "N145": [1.09, 0.81, -0.82], "Si170": [1.49, -0.77, -0.75], "Si7": [-0.61, -1.83, 1.63], "O237": [2.76, -1.22, 0.17], "Si167": [2.17, 2.03, -1.18]}, "end, those over 0.1 Å from the start": {"H263": [-0.86, -1.26, -0.49], "O193": [-0.06, -1.45, 0.09], "Si170": [1.34, -0.65, -0.72], "O242": [-1.87, 1.29, 0.31], "O217": [-2.21, -0.67, -1.45], "O237": [2.57, -1.16, 0.26]}}, "other_routes_in_r²SCAN": ["Its end relaxed to the start's bonds, or most of the way.", "Its end relaxed to the start's bonds, or most of the way.", "Its end relaxed to the start's bonds, or most of the way."], "run_times": ["r²SCAN relaxation in our DFT code (262 atoms): 54 s on 16 vCPUs (AMD EPYC).", "r²SCAN single point with a search for lower states in our DFT code, 4 runs (262 atoms): 115 to 243 s each on 16 vCPUs (AMD EPYC).", "sketches of the reaction's routes from a model of springs: 6 s on 2 vCPUs (Intel Xeon).", "searches for saddles and their ends with a learned potential, and not DFT (262 atoms): 10 s on one shared H100.", "r²SCAN single point in our DFT code, 4 runs (262 atoms): 87 to 234 s each on 16 vCPUs (AMD EPYC, Intel Xeon).", "r²SCAN relaxation of a reaction's end in our DFT code, 8 runs (262 atoms): 97 to 352 s each on 16 vCPUs (AMD EPYC, Intel Xeon).", "search of the reaction's routes with the learned potential PET-MAD (262 atoms): 1,080 s on 16 vCPUs (Intel Xeon).", "r²SCAN elastic band in our DFT code (262 atoms): 1,250 s on 32 vCPUs (Intel Xeon).", "HSE06 single point with a search for lower states in our DFT code, 2 runs (262 atoms): 991 to 1,525 s each on 32 vCPUs (AMD EPYC 9755, Intel Xeon).", "HSE06 single point with a search for lower states in our DFT code (262 atoms): 32 s on one H200.", "HSE06 single point with a search for lower states in our DFT code (262 atoms): 40 s on one H100.", "HISS single point with a search for lower states in our DFT code, 2 runs (262 atoms): 2,204 to 2,745 s each on 32 vCPUs (Intel Xeon).", "HISS single point with a search for lower states in our DFT code (262 atoms): 47 s on one H200.", "HISS single point with a search for lower states in our DFT code (262 atoms): 65 s on one H100.", "r²SCAN displacements of hydrogen in our DFT code, 3 runs (262 atoms): 783 to 938 s each on 16 vCPUs (Intel Xeon)."]}